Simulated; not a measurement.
{"formula": "In6WO12", "space_group": "R-3", "property": "shifts of the vibrations at Γ with pressure", "method": {"name": "harmonic modes at Γ, from force constants by perturbation theory in r²SCAN, in cells with 2% less and more volume, with the shape and atoms relaxed", "program": "The DFT code, with our own scripts for the modes and their slopes", "known_error": "In our tests on 14 insulators without moments, half of 62 measured slopes, all under 10 cm⁻¹ per GPa, were met within 0.4, and nine in ten within 1.1."}, "notes": ["A Grüneisen parameter is −d ln ν/d ln V, and a slope is that times the frequency over the bulk modulus, both at zero pressure and 0 K.", "In our tests, two codes' Grüneisen parameters differed by up to 0.15 for lines above 170 cm⁻¹, and mostly by up to 0.4 for those from 90 to 150, and none under 90 was compared. For a line near 90 cm⁻¹ that pressure softens fast, they were −5.9 and −4.4.", "Polar modes are taken at their transverse frequencies.", "The values leave out spin–orbit coupling.", "The remaining notes are on the crystal's structure and ground state.", "The gap in r²SCAN is typically 20 to 30% too narrow, by our tests."], "structure": {"cell": {"a": 9.517, "c": 8.951}, "sites": [["In", "18f", 0.0331, 0.2492, 0.6442], ["W", "3a", 0, 0, 0], ["O", "18f", 0.0167, 0.1766, 0.8813], ["O", "18f", 0.0193, 0.2186, 0.3945]], "relaxed_in": "r²SCAN", "starting_structure": "a measured one from the Crystallography Open Database"}, "values": {"highest_mode_slope_cm-1_per_GPa": 4.3, "highest_mode_gruneisen_parameter": 0.92, "least_gruneisen_parameter_of_modes_from_50_cm-1": 0.39, "modes": [{"frequency_cm-1": 93, "symmetry": "Eu", "allowed_in": "infrared", "gruneisen_parameter": 2.5, "slope_cm-1_per_GPa": 1.3, "kinetic_energy_and_motion": "In 66%, O 20%"}, {"frequency_cm-1": 97, "symmetry": "Eg", "allowed_in": "Raman", "gruneisen_parameter": 0.7, "slope_cm-1_per_GPa": 0.4, "kinetic_energy_and_motion": "In 93%"}, {"frequency_cm-1": 99, "symmetry": "Au", "allowed_in": "infrared", "gruneisen_parameter": 1.2, "slope_cm-1_per_GPa": 0.7, "kinetic_energy_and_motion": "In 92%"}, {"frequency_cm-1": 122, "symmetry": "Ag", "allowed_in": "Raman", "gruneisen_parameter": 1.1, "slope_cm-1_per_GPa": 0.8, "kinetic_energy_and_motion": "In 72%, O 28%"}, {"frequency_cm-1": 129, "symmetry": "Ag", "allowed_in": "Raman", "gruneisen_parameter": 1.6, "slope_cm-1_per_GPa": 1.2, "kinetic_energy_and_motion": "In 98%"}, {"frequency_cm-1": 136, "symmetry": "Eu", "allowed_in": "infrared", "gruneisen_parameter": 1.0, "slope_cm-1_per_GPa": 0.8, "kinetic_energy_and_motion": "O 42%, In 38%, W 19%"}, {"frequency_cm-1": 140, "symmetry": "Eg", "allowed_in": "Raman", "gruneisen_parameter": 1.7, "slope_cm-1_per_GPa": 1.4, "kinetic_energy_and_motion": "In 87%"}, {"frequency_cm-1": 169, "symmetry": "Au", "allowed_in": "infrared", "gruneisen_parameter": 1.2, "slope_cm-1_per_GPa": 1.1, "kinetic_energy_and_motion": "W 71%, In 22%"}, {"frequency_cm-1": 175, "symmetry": "Eu", "allowed_in": "infrared", "gruneisen_parameter": 1.39, "slope_cm-1_per_GPa": 1.4, "kinetic_energy_and_motion": "In 77%"}, {"frequency_cm-1": 181, "symmetry": "Ag", "allowed_in": "Raman", "gruneisen_parameter": 0.95, "slope_cm-1_per_GPa": 1.0, "kinetic_energy_and_motion": "In 88%"}, {"frequency_cm-1": 194, "symmetry": "Au", "allowed_in": "infrared", "gruneisen_parameter": 0.66, "slope_cm-1_per_GPa": 0.7, "kinetic_energy_and_motion": "In 55%, O 45%"}, {"frequency_cm-1": 202, "symmetry": "Eg", "allowed_in": "Raman", "gruneisen_parameter": 1.57, "slope_cm-1_per_GPa": 1.8, "kinetic_energy_and_motion": "O 57%, In 43%"}, {"frequency_cm-1": 228, "symmetry": "Ag", "allowed_in": "Raman", "gruneisen_parameter": 1.42, "slope_cm-1_per_GPa": 1.9, "kinetic_energy_and_motion": "O 66%, In 34%"}, {"frequency_cm-1": 235, "symmetry": "Au", "allowed_in": "infrared", "gruneisen_parameter": 0.39, "slope_cm-1_per_GPa": 0.5, "kinetic_energy_and_motion": "O 59%, In 41%"}, {"frequency_cm-1": 245, "symmetry": "Eu", "allowed_in": "infrared", "gruneisen_parameter": 0.97, "slope_cm-1_per_GPa": 1.4, "kinetic_energy_and_motion": "O 67%, W 19%"}, {"frequency_cm-1": 266, "symmetry": "Eg", "allowed_in": "Raman", "gruneisen_parameter": 1.39, "slope_cm-1_per_GPa": 2.1, "kinetic_energy_and_motion": "In 62%, O 38%"}, {"frequency_cm-1": 300, "symmetry": "Au", "allowed_in": "infrared", "gruneisen_parameter": 2.31, "slope_cm-1_per_GPa": 4.0, "kinetic_energy_and_motion": "O 85%"}, {"frequency_cm-1": 305, "symmetry": "Eu", "allowed_in": "infrared", "gruneisen_parameter": 1.44, "slope_cm-1_per_GPa": 2.5, "kinetic_energy_and_motion": "O 63%, In 25%"}, {"frequency_cm-1": 343, "symmetry": "Ag", "allowed_in": "Raman", "gruneisen_parameter": 1.31, "slope_cm-1_per_GPa": 2.6, "kinetic_energy_and_motion": "O 100%"}, {"frequency_cm-1": 343, "symmetry": "Eg", "allowed_in": "Raman", "gruneisen_parameter": 1.2, "slope_cm-1_per_GPa": 2.4, "kinetic_energy_and_motion": "O 97%"}, {"frequency_cm-1": 355, "symmetry": "Eu", "allowed_in": "infrared", "gruneisen_parameter": 1.42, "slope_cm-1_per_GPa": 2.9, "kinetic_energy_and_motion": "O 93%"}, {"frequency_cm-1": 383, "symmetry": "Au", "allowed_in": "infrared", "gruneisen_parameter": 2.01, "slope_cm-1_per_GPa": 4.4, "kinetic_energy_and_motion": "O 91%"}, {"frequency_cm-1": 407, "symmetry": "Au", "allowed_in": "infrared", "gruneisen_parameter": 0.97, "slope_cm-1_per_GPa": 2.3, "kinetic_energy_and_motion": "O 94%"}, {"frequency_cm-1": 412, "symmetry": "Eg", "allowed_in": "Raman", "gruneisen_parameter": 1.39, "slope_cm-1_per_GPa": 3.3, "kinetic_energy_and_motion": "O 92%"}, {"frequency_cm-1": 453, "symmetry": "Eg", "allowed_in": "Raman", "gruneisen_parameter": 1.2, "slope_cm-1_per_GPa": 3.1, "kinetic_energy_and_motion": "O 97%"}, {"frequency_cm-1": 458, "symmetry": "Ag", "allowed_in": "Raman", "gruneisen_parameter": 1.0, "slope_cm-1_per_GPa": 2.6, "kinetic_energy_and_motion": "O 99%"}, {"frequency_cm-1": 490, "symmetry": "Ag", "allowed_in": "Raman", "gruneisen_parameter": 1.33, "slope_cm-1_per_GPa": 3.7, "kinetic_energy_and_motion": "O 100%"}, {"frequency_cm-1": 494, "symmetry": "Eu", "allowed_in": "infrared", "gruneisen_parameter": 1.55, "slope_cm-1_per_GPa": 4.4, "kinetic_energy_and_motion": "O 92%"}, {"frequency_cm-1": 510, "symmetry": "Au", "allowed_in": "infrared", "gruneisen_parameter": 1.84, "slope_cm-1_per_GPa": 5.4, "kinetic_energy_and_motion": "O 96%"}, {"frequency_cm-1": 573, "symmetry": "Eu", "allowed_in": "infrared", "gruneisen_parameter": 1.39, "slope_cm-1_per_GPa": 4.6, "kinetic_energy_and_motion": "O 97%"}, {"frequency_cm-1": 576, "symmetry": "Eg", "allowed_in": "Raman", "gruneisen_parameter": 1.81, "slope_cm-1_per_GPa": 6.0, "kinetic_energy_and_motion": "O 99%"}, {"frequency_cm-1": 599, "symmetry": "Eu", "allowed_in": "infrared", "gruneisen_parameter": 1.32, "slope_cm-1_per_GPa": 4.5, "kinetic_energy_and_motion": "O 97%; stretches W–O"}, {"frequency_cm-1": 625, "symmetry": "Ag", "allowed_in": "Raman", "gruneisen_parameter": 1.48, "slope_cm-1_per_GPa": 5.3, "kinetic_energy_and_motion": "O 94%"}, {"frequency_cm-1": 626, "symmetry": "Au", "allowed_in": "infrared", "gruneisen_parameter": 1.14, "slope_cm-1_per_GPa": 4.1, "kinetic_energy_and_motion": "O 98%"}, {"frequency_cm-1": 681, "symmetry": "Eg", "allowed_in": "Raman", "gruneisen_parameter": 1.31, "slope_cm-1_per_GPa": 5.1, "kinetic_energy_and_motion": "O 99%"}, {"frequency_cm-1": 819, "symmetry": "Ag", "allowed_in": "Raman", "gruneisen_parameter": 0.92, "slope_cm-1_per_GPa": 4.3, "kinetic_energy_and_motion": "O 100%; stretches W–O"}], "bulk_modulus_GPa": 174, "percent_change_of_axes_for_1_percent_of_volume": {"a": 0.36, "c": 0.28}}, "ground_state": {"method": "r²SCAN", "program": "dft", "energy_above_hull_meV_per_atom": 7, "magnetic_order": "none"}, "notes_on_the_results": {"notes": ["A separate calculation of its harmonic spectrum, by frozen waves, found no imaginary mode at its own wavevectors."]}, "run_times": {"this_property": ["r²SCAN relaxation in a fixed cell, 5 runs (19 atoms, 160 k-points): from 8 s (1 step) to 14 s (3 steps) on 16 vCPUs (AMD EPYC), summing to 56 s.", "r²SCAN DFPT Γ-point phonons with their ground state, 3 runs (19 atoms, 81 k-points): 31 to 36 s each on 16 vCPUs (AMD EPYC), summing to 99 s.", "Together these used 41 vCPU-minutes."]}}